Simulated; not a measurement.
{"formula": "Zr3GeO8", "space_group": "I-42m", "property": "point defect", "of": {"defect": "Gd on Zr's site", "site": ["Zr", "2a", 0, 0, 0]}, "method": {"name": "r²SCAN supercell at one k-point, searched from several starting structures in PBEsol, relaxed in VASP, given its energies by single points in our DFT code, corrected for its size, and set against HSE06's band edges, with VASP's changes of energy in a larger supercell of 144 atoms, with the 4f electrons of Gd held in the core, as many as Gd³⁺ has, but only in VASP", "program": "VASP 6.6.1 for the supercells' structures, with our DFT code for their energies, our DFT code for the band edges and the permittivity, and pydefect 0.10.1 for the correction", "known_error": "This sort of defect wasn't checked systematically, but donors' levels deeper than 0.1 eV were 0.4 eV from measured ones on average, and anion vacancies' 0.6 eV; any level at which the 4f shell of Gd gains or loses an electron is missing, and so is any charge that needs one, and localised holes were up to 0.8 eV too deep; formation energies were 0.5 eV off for Schottky and Frenkel pairs, nearly all in halides, and a like calculation of neutral oxygen vacancies was 0.8 eV off; those tests had no larger supercell. All those tests but the oxygen vacancies' had VASP's energies for the supercells, and not our DFT code's. The cells weren't relaxed again in our DFT code, which would usually change the energies only slightly. A capture's relaxation and emission peak are more sensitive to that."}, "notes": ["The remaining notes are on the crystal's structure and ground state.", "The gap in r²SCAN is typically 20 to 30% too narrow, by our tests."], "structure": {"cell": {"a": 5.015, "c": 10.493}, "sites": [["Zr", "2a", 0, 0, 0], ["Zr", "4d", 0, 0.5, 0.25], ["Ge", "2b", 0, 0, 0.5], ["O", "8i", 0.1961, 0.1961, 0.1598], ["O", "8i", 0.2132, 0.2132, 0.4113]], "relaxed_in": "r²SCAN", "starting_structure": "a measured one from the Crystallography Open Database"}, "values": {"host_band_gap_eV": 5.72, "stable_charges": [1, 0, -1], "transition_levels": [{"charges": "+1/0", "above_valence_band_eV": null, "below_conduction_band_eV": null}, {"charges": "0/-1", "above_valence_band_eV": 0.67, "below_conduction_band_eV": 5.06, "kind": "hole localised at the defect"}], "formation_energy_with_fermi_level_at_valence_band_top_eV": {"+1": null, "0": 2.08, "-1": 2.74}, "formation_energy_with_fermi_level_in_mid_gap_eV": -0.12, "growth_for_these_energies": {"favours_the_defect": "most", "chemical_potentials_from_elements_at_0_K_eV": {"Gd": -8.08, "Zr": -9.03}, "in_equilibrium_with": ["O₂ gas at 1000 K and 1 bar", "solid ZrO₂ from the Materials Project", "solid Gd₂Ge₂O₇ from OQMD"]}, "unpaired_electrons_outside_4f_shells": {"+1": null, "0": 1, "-1": 0}}, "ground_state": {"method": "r²SCAN", "program": "our DFT code", "energy_above_hull_meV_per_atom": 2, "magnetic_order": "none"}, "notes_on_the_results": {"notes": ["Charges from +1 to −1 were calculated, in a supercell of 60 atoms whose images lie 9.5 Å apart. There, at one mean-value k-point, away from Γ, VASP relaxed 36 defect structures with PBEsol, and then, with r²SCAN, the best at each charge that the defect held. A relaxation stops, often at its first step in the second functional, once it is predicted to gain under 4 meV more in the first or 8 meV in the second, and that gain is counted. One that runs out of steps may have up to 50 meV left. The size correction (after Kumagai and Oba) uses a static permittivity of 16 to 27 by axis. Each of two sites of Zr had its own search through the charges. The numbers here are for the site Zr1, on which the defect costs least in r²SCAN, to within 0.05 eV, at a charge of 0.", "Aligned by the mean electrostatic potential, HSE06's valence-band top lies 0.74 eV below r²SCAN's, and its conduction-band bottom 0.39 eV above r²SCAN's, whose gap is 4.60 eV with the supercell's settings. Unless it is said below, a deep level stays put while those edges move, so its depth changes by that edge's shift.", "The formation energies and levels are from single points in our DFT code with r²SCAN, at the same k-point, on the structures that VASP relaxed: the perfect cell's and the defect's at charges of +1 and −1. The elements' energies are our DFT code's too, as the chemical potentials are. The structures, the spins, the orbitals that decide which states count, the trapped hole's binding, the changes in the larger supercell and the relaxation that follows a capture are VASP's. So are r²SCAN's own gap and band edges above, and the energy by which the perfect crystal traps a carrier, which therefore compares only roughly with the energies here. Any other structure's energy is VASP's, plus the two codes' difference at the nearest of those charges. In our DFT code, Gd's seven 4f electrons are in the valence, with their spins parallel to any others.", "With r²SCAN, VASP also relaxed the states that are stable or nearly so in a larger supercell, of 144 atoms whose images lie 11.9 Å apart, and corrected them likewise. That changed their energies by −0.14 eV at +1, −0.03 eV at 0 with the hole trapped and −0.03 eV at −1. The results include those changes, while the structures, the relaxation that follows a capture and any other state's energy are the first cell's.", "The level (+1/0) isn't settled, since if the localised hole comes out too deep, it comes out too near the valence band. At the level (0/−1) the hole is localised on a pair of O that were 2.59 Å apart. Its energy is taken from the orbital that it empties, in the distorted cell with that orbital filled, since r²SCAN would spread it out, and moves with the valence-band top from r²SCAN to HSE06.", "At a charge of −1, it has 8 O at 2.29 to 2.35 Å, where Zr had 8 O at 2.18 to 2.24 Å. At a charge of +1, it has 8 O at 2.22 to 2.41 Å, where Zr had 8 O at 2.18 to 2.24 Å, and one O atom has moved 1.0 Å off its site. At a charge of 0 the defect has the localised hole. It is shared by two O, which close from 2.59 to 2.27 Å and hold 41% and 35% of its orbital.", "These energies put the crystal 2 meV per atom above its competing phases of other formulas, which is within the functional's error, so it is taken as level with them, which narrows the chemical potentials' range or fixes them.", "No figures are given for its capture of an electron at a charge of 0, since the larger supercell changed the energies of the two charges, but the atoms' relaxation between them was calculated only in the smaller one.", "In VASP the 4f electrons of Gd are held in the core, so any band edge, level or trapping that they would bring is left out.", "The levels on the other site are only for information, and are from r²SCAN's energies in the first supercell, counted from HSE06's valence-band top. On Zr2 it costs 0.29 eV more in mid-gap.", "By this method a hole also traps itself in the perfect crystal, by 0.42 eV, so no more than the rest of its depth binds it to the defect.", "O₂ is taken as no richer than at 1000 K and 1 bar, and all else is at 0 K. With the Fermi level less than 2.98 eV below the conduction-band bottom its energy is below zero, so it would form until it had pushed the Fermi level back.", "The charge 0 is stable by only 0.06 eV, which is within this method's error, so it may not be stable at all. This Gd has no valence electron left to give once the defect's charge is −1, so at +1 the further holes are on the host's atoms, some of which may have formed a new bond. Only the nearest neighbours are listed, so longer bonds may be left out. An element's sites are numbered in the order in which the structure lists them. HSE06 often makes so wide a gap too narrow, by a few tenths of an eV or, in the widest, by over 2 eV, so levels may lie further from one edge or both than is given, and one just inside the true gap may be missed. The edges' error also passes into the formation energies of charged states, and of those with a shallow or localised carrier.", "With two or more holes, this defect may have a lower structure than the search found, since two O atoms can then bond, and not every pair was tried. So the values that this is likeliest to change aren't given, and the others are for the structures that were found."]}, "run_times": {"this_property": ["Our DFT code, r²SCAN single point, 4 runs: from 4 s (12 atoms, 75 k-points) to 41 s (60 atoms, 1 k-point, spin-polarised, charged cell) on 4 vCPUs, summing to 98 s.", "Our DFT code, HSE06 single point with band energies (12 atoms, 75 k-points, bands at 6 k-points): 53 s on 16 vCPUs (AMD EPYC).", "Our DFT code, r²SCAN single point with band energies (12 atoms, 147 k-points, bands at 4 k-points): 10 s on 4 vCPUs (Intel Xeon 6975P-C).", "Our DFT code, r²SCAN DFPT Γ-point phonons, permittivity and Born charges with their ground state (12 atoms, 75 k-points, 75-point k-mesh for the density and further k-points of its own for the field's response): 77 s on 4 vCPUs (Intel Xeon Platinum 8488C).", "pydefect, finite-size charge corrections, 49 runs: 2 to 5 s each on 4 vCPUs (Intel Xeon), summing to 1.7 min.", "Its runs, timed or not, include those on the perfect crystal, and any on an element, but not those behind its hull of competing phases."]}}